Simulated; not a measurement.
{"material": "P4/mmm MnIr(110) on Cmcm TiSi₂(021)", "family": "joints between two conductors", "design": {"substrate": "TiSi2 Cmcm", "film": "MnIr", "fit": 1}, "method": "One abrupt interface between two stoichiometric slabs in vacuum, at 0 K, with the film strained to the substrate. Indices are on the axes of each space group's standard setting. Each crystal was relaxed beforehand in r²SCAN+rVV10 in VASP. The learned potential PET-MAD ranked its faces and endings, and with D3 chose the arrangement, and but for magnetic metals and some other magnets set the film's thinning and inner displacements and each slab's far face, which DFT holds as they are. r²SCAN+rVV10 in our DFT code (PAW, 480 eV, dipole correction) relaxed up to 6 Å on each side of the interface, and the same atoms of each slab alone, for up to three pairs of endings. The values are those of the pair with the highest work of separation less the cost of its two cuts, which is the potential's less what the bare slabs gain in DFT.", "check_against_measurements": {"summary": "The works were compared with published values for 30 pairs. The 6 pairs of solid elements, whose values rest on estimated surface energies, were 0.27 J/m² off (root mean square), but the 24 of a metal on a carbide, nitride or boride, mostly measured as liquid drops and then raised by 28% (the median by which the solid metals' calculated surface energies exceed their liquids' measured surface tensions), were 1.3 J/m² too high on average, and their differences hardly beat predicting none (1.15 against 1.26 J/m²). The work functions of 41 faces, nearly all of elements, were 0.31 eV off, and 0.11 eV too low on average. Works between other compounds, and the distance, are unchecked. About a fifth of the library was added after this comparison: most of its magnets, ordered alloys and semimetals, every crystal of over 24 atoms, and those with Pr, Nd or a noble gas.", "properties": {"work of separation": {"bar": "missed, with an error in a change of 1.18 J/m², against a bar of 0.45 and 1.44 for predicting no change", "least_change_taken_as_resolved": "1.45 J/m²"}, "contact potential": {"bar": "missed, with an error in a change of 0.41 eV, against a bar of 0.30 and 0.82 for predicting no change", "least_change_taken_as_resolved": "0.45 eV"}}}, "warnings": ["r²SCAN often makes a magnetic metal's moments too large, as it may MnIr's.", "Nothing tests how far the two crystals would react in time, or whether this interface could be grown. Other faces, endings or oxygen contents can give very different values."], "substrate": {"formula": "TiSi2", "space_group": "Cmcm", "lattice_lengths_A": [3.522, 13.501, 3.563], "face": "(021)", "cells_in_the_ending": 1, "outer_planes_before_relaxing": "Si, Si at 0.4 Å, Ti₂ at 1.2 Å, Si at 1.9 Å", "on_the_relaxed_bare_face": "each element's outermost atom lies at a depth of 0.0 Å for Si and 1.0 Å for Ti", "bare_work_function_eV": 4.92}, "film": {"formula": "MnIr", "space_group": "P4/mmm", "lattice_lengths_A": [2.728, 2.728, 3.598], "face": "(110)", "cells_in_the_ending": 1, "outer_planes_before_relaxing": "MnIr, MnIr at 1.9 Å", "on_the_relaxed_bare_face": "each element's outermost atom lies at a depth of 0.0 Å for Mn and 0.1 Å for Ir", "note": "The lattice lengths are the unstrained crystal's, and the bare levels the strained film's.", "bare_work_function_eV": 4.91}, "fit": "4 cells of MnIr(110) on 2 of TiSi₂(021), with [001] along [100], in 53.8 Å² and 96 atoms; the film is strained by −1.1% and −2.1% in the plane and +1.8% along its normal", "values": {"work_of_separation_J_per_m2": 4.47, "shortest_distance_across_A": 2.26, "contact_potential_eV": -0.01}, "standard_errors": {}, "definitions": {"work_of_separation_J_per_m2": "The energy to part the interface into two relaxed slabs, with the film still strained.", "shortest_distance_across_A": "The shortest distance between an atom of the substrate and one of the film.", "contact_potential_eV": "The film's work function less the substrate's, on the bare faces that join."}, "search": ["the learned potential PET-MAD, with D3's dispersion, relaxed 32 placings, and has a work of separation of 4.81 J/m² for this one", "TiSi₂ ends, before relaxing and in one cell of its face, in Si, Si at 0.4 Å, Ti₂ at 1.2 Å, Si at 1.9 Å", "MnIr ends, before relaxing and in one cell of its face, in MnIr, MnIr at 1.9 Å", "MnIr's (110) is (100) on the fcc-like axes that are often used for it", "the potential has no spin, and was given V in place of Mn", "in the search, magnetic MnIr kept its bulk's structure throughout"], "other_endings": [], "bonding": "shortest distance across 2.26 Å (Ir–Si, the film's atom first); contacts within 1.17 times their covalent radii and 0.7 Å of both atoms' shortest: Ir–Si 14.9 per nm² at 2.26–2.43 Å, Mn–Si 14.9 per nm² at 2.46–2.55 Å, Mn–Ti 7.4 per nm² at 2.89–3.05 Å", "magnetism": ["bulk MnIr is antiferromagnetic, with 3.4 µB on Mn, which came lowest from 6 collinear starts in VASP's r²SCAN before it was relaxed, by 252 meV for each magnetic atom; longer and non-collinear orders weren't tried, and the real crystal's may differ", "in our DFT code's spheres, which differ from VASP's, its magnetic atoms nearest the interface have 3.3 µB on Mn, against 3.8 µB on Mn at the bare face; inside the slab they have 3.3 µB on Mn", "MnIr's cells are counted as magnetic ones, and its slab's moments needn't cancel", "with spins started as in the bulk, the joined cell has −0.2 µB, and its parts 0.5"], "moments_of_the_structures_atoms_bohr_magnetons": [0.0, 0.0, 0.01, 0.01, 0.0, 0.0, -0.0, 0.0, 0.01, 0.01, -0.0, 0.0, 0.0, 0.0, 0.0, 0.0, 0.0, 0.0, 0.0, 0.01, 0.0, -0.1, -0.03, -0.03, 0.0, 0.0, 0.01, 0.01, 0.0, 0.0, -0.0, 0.0, 0.01, 0.01, -0.0, 0.0, 0.0, 0.0, 0.0, 0.0, 0.0, 0.0, 0.0, 0.01, 0.0, -0.1, -0.03, -0.03, 0.05, -3.79, 3.48, 0.12, -0.02, -3.31, 3.35, -0.01, -0.06, -3.37, 3.32, 0.11, 0.06, -3.79, 3.48, 0.13, -0.01, -3.31, 3.35, -0.01, -0.06, -3.37, 3.27, 0.11, 0.05, -3.79, 3.48, 0.12, -0.02, -3.31, 3.35, -0.01, -0.06, -3.37, 3.32, 0.11, 0.06, -3.79, 3.48, 0.13, -0.01, -3.31, 3.35, -0.01, -0.06, -3.37, 3.27, 0.11], "structure": {"cell_A": [[3.522, 0.0, 0.0], [0.0, 15.267, 0.0], [0.0, 0.0, 38.4]], "symbols": "Si Si Ti Ti Si Si Si Si Ti Ti Si Si Si Si Ti Ti Si Si Si Si Ti Ti Si Si Si Si Ti Ti Si Si Si Si Ti Ti Si Si Si Si Ti Ti Si Si Si Si Ti Ti Si Si Ir Mn Mn Ir Ir Mn Mn Ir Ir Mn Mn Ir Ir Mn Mn Ir Ir Mn Mn Ir Ir Mn Mn Ir Ir Mn Mn Ir Ir Mn Mn Ir Ir Mn Mn Ir Ir Mn Mn Ir Ir Mn Mn Ir Ir Mn Mn Ir", "substrate_atoms": 48, "positions_from_the_learned_potential_A": [[3.52, 2.65, 7.65], [3.52, 6.15, 8.01], [1.76, 1.04, 8.71], [1.76, 4.28, 8.93], [1.76, 6.87, 9.53], [3.52, 2.44, 9.96], [3.52, 4.68, 10.76], [1.76, 0.11, 11.16], [1.76, 2.67, 11.83], [1.76, 5.97, 12.1], [0.0, 0.9, 12.72], [3.52, 4.03, 13.08], [0.0, 6.25, 13.92], [1.81, 1.72, 14.27], [1.75, 4.32, 14.87], [1.68, 7.6, 15.21], [0.07, 2.53, 15.83], [3.35, 5.67, 16.27], [2.01, 0.27, 17.08], [1.84, 3.43, 17.22], [1.34, 5.88, 18.27], [0.4, 1.71, 18.39], [2.68, 3.84, 19.32], [2.79, 7.59, 19.35], [1.76, 10.29, 7.65], [1.76, 13.79, 8.01], [3.52, 8.67, 8.71], [3.52, 11.91, 8.93], [0.0, 14.5, 9.53], [1.76, 10.08, 9.96], [1.76, 12.31, 10.76], [0.0, 7.74, 11.16], [3.52, 10.3, 11.83], [3.52, 13.61, 12.1], [1.76, 8.54, 12.72], [1.76, 11.66, 13.08], [1.76, 13.88, 13.92], [3.48, 9.36, 14.27], [0.01, 11.95, 14.87], [0.09, 15.24, 15.21], [1.69, 10.16, 15.83], [1.94, 13.3, 16.27], [3.27, 7.9, 17.09], [3.45, 11.06, 17.22], [0.42, 13.52, 18.26], [1.36, 9.35, 18.39], [2.61, 11.48, 19.32], [2.5, 15.22, 19.35], [0.88, 1.88, 30.75], [2.64, 15.24, 30.75], [2.64, 1.88, 28.78], [0.88, 15.24, 28.78], [0.88, 1.88, 26.82], [2.64, 15.24, 26.82], [2.64, 1.88, 24.86], [0.88, 15.24, 24.86], [0.88, 1.88, 22.89], [2.64, 15.24, 22.89], [2.64, 1.88, 20.93], [0.88, 15.24, 20.93], [0.88, 13.33, 30.75], [2.64, 11.42, 30.75], [2.64, 13.33, 28.78], [0.88, 11.42, 28.78], [0.88, 13.33, 26.82], [2.64, 11.42, 26.82], [2.64, 13.33, 24.86], [0.88, 11.42, 24.86], [0.88, 13.33, 22.89], [2.64, 11.42, 22.89], [2.64, 13.33, 20.93], [0.88, 11.42, 20.93], [0.88, 9.52, 30.75], [2.64, 7.61, 30.75], [2.64, 9.52, 28.78], [0.88, 7.61, 28.78], [0.88, 9.52, 26.82], [2.64, 7.61, 26.82], [2.64, 9.52, 24.86], [0.88, 7.61, 24.86], [0.88, 9.52, 22.89], [2.64, 7.61, 22.89], [2.64, 9.52, 20.93], [0.88, 7.61, 20.93], [0.88, 5.7, 30.75], [2.64, 3.79, 30.75], [2.64, 5.7, 28.78], [0.88, 3.79, 28.78], [0.88, 5.7, 26.82], [2.64, 3.79, 26.82], [2.64, 5.7, 24.86], [0.88, 3.79, 24.86], [0.88, 5.7, 22.89], [2.64, 3.79, 22.89], [2.64, 5.7, 20.93], [0.88, 3.79, 20.93]], "relaxed_positions_A": [[3.52, 2.65, 7.65], [3.52, 6.15, 8.01], [1.76, 1.04, 8.71], [1.76, 4.28, 8.93], [1.76, 6.87, 9.53], [3.52, 2.44, 9.96], [3.52, 4.68, 10.76], [1.76, 0.11, 11.16], [1.76, 2.67, 11.83], [1.76, 5.97, 12.1], [0.0, 0.9, 12.72], [3.52, 4.03, 13.08], [0.0, 6.25, 13.92], [1.8, 1.73, 14.28], [1.75, 4.34, 14.89], [1.67, 7.6, 15.22], [0.07, 2.55, 15.85], [3.38, 5.67, 16.28], [1.99, 0.26, 17.12], [1.84, 3.44, 17.25], [1.44, 5.94, 18.23], [0.34, 1.7, 18.39], [2.66, 3.88, 19.35], [2.91, 7.59, 19.4], [1.76, 10.29, 7.65], [1.76, 13.79, 8.01], [3.52, 8.67, 8.71], [3.52, 11.91, 8.93], [0.0, 14.5, 9.53], [1.76, 10.08, 9.96], [1.76, 12.31, 10.76], [0.0, 7.74, 11.16], [3.52, 10.3, 11.83], [3.52, 13.61, 12.1], [1.76, 8.54, 12.72], [1.76, 11.66, 13.08], [1.76, 13.88, 13.92], [3.48, 9.36, 14.28], [0.01, 11.97, 14.89], [0.09, 15.24, 15.22], [1.69, 10.18, 15.85], [1.9, 13.3, 16.28], [3.29, 7.89, 17.12], [3.44, 11.07, 17.25], [0.33, 13.57, 18.23], [1.42, 9.33, 18.39], [2.62, 11.51, 19.35], [2.37, 15.22, 19.4], [0.88, 1.89, 30.76], [2.64, 15.24, 30.76], [2.64, 1.89, 28.8], [0.88, 15.24, 28.8], [0.88, 1.89, 26.84], [2.64, 15.24, 26.84], [2.63, 1.89, 24.88], [0.86, 15.25, 24.88], [0.84, 1.89, 22.9], [2.58, 15.25, 22.95], [2.56, 1.9, 20.96], [0.72, 15.25, 20.94], [0.88, 13.34, 30.76], [2.64, 11.43, 30.76], [2.64, 13.34, 28.8], [0.88, 11.43, 28.8], [0.88, 13.34, 26.84], [2.64, 11.43, 26.84], [2.63, 13.34, 24.88], [0.88, 11.43, 24.88], [0.85, 13.33, 22.9], [2.65, 11.43, 22.94], [2.58, 13.34, 20.99], [0.88, 11.43, 20.91], [0.88, 9.52, 30.76], [2.64, 7.61, 30.76], [2.64, 9.52, 28.8], [0.88, 7.61, 28.8], [0.88, 9.52, 26.84], [2.64, 7.61, 26.84], [2.66, 9.52, 24.88], [0.9, 7.61, 24.88], [0.92, 9.53, 22.9], [2.7, 7.61, 22.95], [2.72, 9.53, 20.96], [1.04, 7.62, 20.94], [0.88, 5.7, 30.76], [2.64, 3.79, 30.76], [2.64, 5.7, 28.8], [0.88, 3.79, 28.8], [0.88, 5.7, 26.84], [2.64, 3.79, 26.84], [2.66, 5.7, 24.88], [0.88, 3.79, 24.88], [0.92, 5.7, 22.9], [2.64, 3.79, 22.94], [2.71, 5.71, 20.99], [0.88, 3.8, 20.91]], "largest_force_eV_per_A": 0.062}, "run_times": ["structure search with the learned potential PET-MAD and D3 (96 atoms): 164 s on 16 vCPUs (AMD EPYC).", "r²SCAN+rVV10 relaxation of a slab in our DFT code, 3 runs (48 to 96 atoms): 50 to 586 s each on 16 vCPUs (AMD EPYC).", "r²SCAN+rVV10 single point of a slab in our DFT code (96 atoms): 156 s on 60 vCPUs (Intel Xeon).", "r²SCAN+rVV10 single point of a slab in our DFT code, 2 runs (48 atoms): 30 to 53 s each on 16 vCPUs (AMD EPYC, Intel Xeon)."]}